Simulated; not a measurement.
{"material": "TiC on AlN(10-10)", "family": "contacts to nitride semiconductors", "design": {"semiconductor": "AlN", "face": "(10-10)", "contact": "TiC"}, "name": "TiC on AlN(10-10)", "semiconductor": "AlN", "semiconductor_face": "(10-10)", "contact": "TiC", "contact_structure": "rock salt", "contact_space_group": "Fm-3m", "spin": "none, so any magnetic order is left out", "terminating_element": null, "segregated_element": null, "method": "Periodic cells of alternating semiconductor and contact, each with two interfaces and its own orientation of the contact, which takes the strain. The learned potential PET-MAD chose each cell's endings and arrangement. Our DFT code then relaxed all but the semiconductor's middle in r²SCAN (PAW, 480 eV). A barrier joins r²SCAN's Fermi level to the bulk's HSE06 band edges through the electrostatic potential in that middle, with spin–orbit coupling in the valence edge. It and the interface energy are means of the cell's two interfaces. The interface energy is against the bulk semiconductor and the strained contact, whose strain energy is the learned potential's, at the chemical potentials given, which are in the middle of any range that is left free, and against the pure element for any added atoms. That with no reservoir has each cell at the potentials that favour it least, of those that the two crystals allow. A relaxation has settled once its forces are under 0.12 eV/Å and the next step promises under 0.03 eV, or once they are under 0.35 eV/Å and two steps have gained under 0.03 eV.", "check_against_measurements": {"summary": "This method failed its comparison with measurements on such contacts. Against published electron barriers of 13 contacts on GaN and AlN, it was 1.16 eV off (root mean square), though studies of n-type and p-type layers differ by more than that among themselves. Within one study, the difference between two contacts was 1.00 eV off, which is worse than the 0.42 eV of predicting none. AlGaN₂, BN, most compounds and interface energies are unchecked. That comparison came before the search was made to favour stoichiometric faces, and a rerun of most of its cases was still worse than predicting none. The calculated gaps of GaN and AlN are 3.15 and 5.61 eV, against a measured 3.43 (Liu et al., MRS Proceedings) and 6.02 (Physical Review B 82, 075208, 2010). So these values are this method's, and aren't known to be a real contact's.", "properties": {}}, "notes": ["with one cell, the barrier is that of the arrangement found, and another search could give a different one", "every interface is clean and at 0 K; the search lets the outer 3 to 4 Å of each crystal mix, which for a reactive metal can take up most or all of the contact, as that may be only 11 Å thick", "the search is short and can miss the lowest arrangement, and the barriers have no image lowering or band bending", "the k-mesh is shifted to leave out the zone's centre, so states at a band's very edge aren't sampled; a negative barrier means that the Fermi level lies in the band, and its size is rough", "VASP supplied the band edges' small steps from the k-mesh to the true extrema, and the spin–orbit shift", "in choosing the cells, any more or less N than a stoichiometric face has was priced at whichever end of the semiconductor's range of chemical potentials favours it least"], "electron_barrier_eV": 2.13, "hole_barrier_eV": 3.48, "hse06_band_gap_eV": 5.61, "interface_energy_J_per_m2": 1.82, "interface_energy_with_no_reservoir_J_per_m2": 2.36, "values_are": "means over the cells", "cells_without_a_result": 0, "barrier_standard_error_eV": 0.27, "barrier_standard_error_is": "from the 0.27 eV by which such a contact's cells usually scatter", "chemical_potentials_against_the_elements_eV": {"Al": -1.63, "N": -1.63, "Ti": -1.04, "C": -1.04}, "cells": [{"contact_face": "(311)", "contact_strains_percent": [1.5, -2.0], "area_angstrom2": 61.8, "formula": "C36Al72N72Ti40", "electron_barrier_eV": 2.13, "hole_barrier_eV": 3.48, "interface_energy_J_per_m2": 1.82, "rough_electron_barriers_at_the_semiconductors_upper_and_lower_faces_from_the_field_in_its_middle_eV": [2.28, 1.98], "k_mesh": [4, 4, 1], "largest_force_eV_per_angstrom": 0.118, "relaxation_settled": true, "thickest_mixed_layer_angstrom": 0.0, "contact_atoms": 76, "contact_atoms_over_3.6_angstrom_from_the_semiconductors": 48, "structure_from_the_learned_potential": {"lattice_angstrom": [[6.212, 0.0, 0.0], [0.0, 9.947, 0.0], [1.556, -1.728, 37.49]], "species": ["C", "C", "C", "C", "Ti", "Ti", "Ti", "Ti", "C", "C", "C", "C", "Ti", "Ti", "Ti", "Ti", "C", "C", "C", "C", "Ti", "Ti", "Ti", "Ti", "Al", "Al", "Al", "Al", "N", "N", "N", "N", "N", "N", "N", "N", "Al", "Al", "Al", "Al", "Al", "Al", "Al", "Al", "N", "N", "N", "N", "N", "N", "N", "N", "Al", "Al", "Al", "Al", "Al", "N", "Al", "N", "Al", "N", "Al", "N", "Al", "N", "Al", "N", "Al", "N", "Al", "N", "Al", "N", "Al", "N", "Al", "N", "Al", "N", "Al", "N", "Al", "N", "Al", "N", "Al", "N", "Al", "N", "Al", "N", "Al", "N", "Al", "N", "Al", "N", "Al", "N", "Al", "N", "Al", "N", "Al", "N", "Al", "N", "Al", "N", "Al", "N", "Al", "N", "Al", "N", "Al", "N", "Al", "N", "Al", "N", "Al", "N", "Al", "N", "Al", "N", "Al", "N", "Al", "N", "Al", "N", "Al", "N", "Al", "Al", "Al", "Al", "N", "N", "N", "N", "N", "N", "N", "N", "Al", "Al", "Al", "Al", "Al", "Al", "Al", "Al", "N", "N", "N", "N", "N", "N", "N", "N", "Al", "Al", "Al", "Al", "Ti", "Ti", "Ti", "Ti", "C", "C", "C", "C", "Ti", "Ti", "Ti", "Ti", "C", "C", "C", "C", "Ti", "Ti", "Ti", "Ti", "C", "C", "C", "C", "Ti", "Ti", "Ti", "Ti", "C", "C", "C", "C", "Ti", "Ti", "Ti", "Ti", "C", "C", "C", "C", "Ti", "Ti", "Ti", "Ti", "C", "C", "C", "C", "Ti", "Ti", "Ti", "Ti"], "cartesian_positions_angstrom": [[0.792, 5.284, -16.02], [3.898, 5.284, -16.02], [5.422, 0.31, -16.02], [2.317, 0.31, -16.02], [0.757, 1.693, -15.44], [3.863, 1.693, -15.44], [2.352, 6.666, -15.442], [5.458, 6.666, -15.442], [2.347, 3.04, -14.669], [5.453, 3.04, -14.669], [3.867, 8.013, -14.669], [0.761, 8.013, -14.669], [0.809, 4.427, -14.216], [3.915, 4.427, -14.216], [2.301, 9.401, -14.216], [5.407, 9.401, -14.216], [2.428, 5.697, -13.221], [5.534, 5.697, -13.221], [3.786, 0.723, -13.221], [0.68, 0.723, -13.221], [2.321, 2.063, -12.914], [5.427, 2.063, -12.914], [0.789, 7.037, -12.914], [3.895, 7.037, -12.914], [2.916, 4.94, -11.293], [6.022, 4.94, -11.293], [3.295, 9.914, -11.292], [0.189, 9.914, -11.292], [0.071, 8.028, -11.237], [3.177, 8.028, -11.237], [3.034, 3.056, -11.237], [6.139, 3.056, -11.237], [4.512, 5.556, -10.369], [1.406, 5.556, -10.369], [1.698, 0.584, -10.368], [4.804, 0.584, -10.368], [4.722, 7.459, -10.261], [1.489, 2.485, -10.261], [1.616, 7.459, -10.261], [4.595, 2.485, -10.261], [4.608, 4.978, -8.519], [1.502, 4.979, -8.519], [1.602, 9.952, -8.519], [4.708, 9.952, -8.519], [4.68, 8.056, -8.519], [1.531, 3.082, -8.519], [1.574, 8.056, -8.519], [4.637, 3.082, -8.519], [3.065, 5.571, -7.643], [6.171, 5.571, -7.643], [3.144, 0.598, -7.642], [0.038, 0.597, -7.642], [3.093, 2.493, -7.603], [3.118, 7.466, -7.603], [6.198, 2.492, -7.603], [0.012, 7.466, -7.603], [3.112, 0.014, -5.82], [3.109, 8.063, -5.838], [3.1, 4.987, -5.82], [3.103, 3.089, -5.838], [6.218, 0.014, -5.82], [6.214, 8.063, -5.838], [6.206, 4.987, -5.82], [6.209, 3.089, -5.838], [1.553, 7.475, -4.931], [1.553, 5.576, -4.931], [1.553, 2.501, -4.931], [1.553, 0.602, -4.931], [4.659, 7.475, -4.931], [4.659, 5.576, -4.931], [4.659, 2.501, -4.931], [4.659, 0.602, -4.931], [4.659, 0.014, -3.138], [4.659, 8.062, -3.138], [4.659, 4.988, -3.138], [4.659, 3.089, -3.138], [1.553, 0.014, -3.138], [1.553, 8.062, -3.138], [1.553, 4.988, -3.138], [1.553, 3.089, -3.138], [3.106, 7.475, -2.242], [3.106, 5.576, -2.242], [3.106, 2.501, -2.242], [3.106, 0.602, -2.242], [6.212, 7.475, -2.242], [6.212, 5.576, -2.242], [6.212, 2.501, -2.242], [6.212, 0.602, -2.242], [6.212, 0.014, -0.448], [6.212, 8.062, -0.448], [6.212, 4.988, -0.448], [6.212, 3.089, -0.448], [3.106, 0.014, -0.448], [3.106, 8.062, -0.448], [3.106, 4.988, -0.448], [3.106, 3.089, -0.448], [4.659, 7.475, 0.448], [4.659, 5.576, 0.448], [4.659, 2.501, 0.448], [4.659, 0.602, 0.448], [1.553, 7.475, 0.448], [1.553, 5.576, 0.448], [1.553, 2.501, 0.448], [1.553, 0.602, 0.448], [1.553, 0.014, 2.242], [1.553, 8.062, 2.242], [1.553, 4.988, 2.242], [1.553, 3.089, 2.242], [4.659, 0.014, 2.242], [4.659, 8.062, 2.242], [4.659, 4.988, 2.242], [4.659, 3.089, 2.242], [6.212, 7.475, 3.138], [6.212, 5.576, 3.138], [6.212, 2.501, 3.138], [6.212, 0.602, 3.138], [3.106, 7.475, 3.138], [3.106, 5.576, 3.138], [3.106, 2.501, 3.138], [3.106, 0.602, 3.138], [3.106, 0.014, 4.931], [3.106, 8.062, 4.931], [3.106, 4.988, 4.931], [3.106, 3.089, 4.931], [6.212, 0.014, 4.931], [6.212, 8.062, 4.931], [6.212, 4.988, 4.931], [6.212, 3.089, 4.931], [1.558, 7.473, 5.818], [1.549, 5.575, 5.838], [1.548, 2.5, 5.818], [1.556, 0.602, 5.838], [4.664, 7.473, 5.818], [4.655, 5.575, 5.838], [4.654, 2.5, 5.818], [4.662, 0.602, 5.838], [1.53, 4.981, 7.607], [4.683, 9.954, 7.607], [1.577, 9.954, 7.607], [4.636, 4.98, 7.607], [1.516, 3.084, 7.638], [4.697, 8.057, 7.639], [4.622, 3.083, 7.638], [1.591, 8.057, 7.639], [6.187, 5.57, 8.522], [3.132, 0.596, 8.522], [3.081, 5.57, 8.522], [0.026, 0.596, 8.522], [3.064, 2.49, 8.508], [6.17, 2.49, 8.508], [0.044, 7.463, 8.508], [3.15, 7.463, 8.508], [6.118, 4.975, 10.277], [3.012, 4.975, 10.277], [3.205, 9.948, 10.277], [0.099, 9.948, 10.277], [2.963, 3.093, 10.348], [6.069, 3.093, 10.348], [0.145, 8.065, 10.348], [3.251, 8.065, 10.348], [4.757, 0.596, 11.19], [1.651, 0.596, 11.19], [4.564, 5.57, 11.19], [1.458, 5.57, 11.19], [4.487, 2.519, 11.242], [1.381, 2.519, 11.242], [4.833, 7.493, 11.244], [1.727, 7.493, 11.244], [3.868, 5.863, 13.074], [0.762, 5.863, 13.074], [5.445, 0.892, 13.074], [2.339, 0.892, 13.074], [0.837, 2.242, 13.359], [3.943, 2.242, 13.359], [2.267, 7.215, 13.361], [5.373, 7.215, 13.361], [2.35, 3.495, 14.35], [5.456, 3.495, 14.35], [3.862, 8.469, 14.351], [0.756, 8.469, 14.351], [3.894, 4.867, 14.834], [0.788, 4.867, 14.834], [5.423, 9.841, 14.835], [2.317, 9.841, 14.835], [2.316, 6.217, 15.594], [5.422, 6.217, 15.594], [0.791, 1.243, 15.595], [3.897, 1.243, 15.595], [5.446, 2.625, 16.162], [2.34, 2.625, 16.162], [3.874, 7.599, 16.162], [0.768, 7.599, 16.162], [3.89, 3.99, 16.877], [0.784, 3.99, 16.877], [5.431, 8.963, 16.877], [2.325, 8.963, 16.877], [0.78, 0.374, 17.495], [3.886, 0.374, 17.495], [2.33, 5.347, 17.495], [5.436, 5.347, 17.495], [5.442, 1.737, 18.169], [2.336, 1.737, 18.169], [0.775, 6.711, 18.169], [3.881, 6.711, 18.169], [2.328, 8.063, 18.82], [5.434, 8.063, 18.82], [3.889, 3.089, 18.82], [0.783, 3.089, 18.82], [0.774, 9.424, 19.467], [3.88, 9.424, 19.467], [2.339, 4.45, 19.467], [5.445, 4.45, 19.467], [3.888, 5.806, 20.145], [0.782, 5.806, 20.145], [5.437, 0.833, 20.145], [2.331, 0.833, 20.145], [2.327, 7.167, 20.757], [5.433, 7.167, 20.757], [3.893, 2.194, 20.757], [0.787, 2.194, 20.757]]}, "structure_relaxed_in_r2scan": {"lattice_angstrom": [[6.212, 0.0, 0.0], [0.0, 9.947, 0.0], [1.553, -1.79, 37.461]], "species": ["C", "C", "C", "C", "Ti", "Ti", "Ti", "Ti", "C", "C", "C", "C", "Ti", "Ti", "Ti", "Ti", "C", "C", "C", "C", "Ti", "Ti", "Ti", "Ti", "Al", "Al", "Al", "Al", "N", "N", "N", "N", "N", "N", "N", "N", "Al", "Al", "Al", "Al", "Al", "Al", "Al", "Al", "N", "N", "N", "N", "N", "N", "N", "N", "Al", "Al", "Al", "Al", "Al", "N", "Al", "N", "Al", "N", "Al", "N", "Al", "N", "Al", "N", "Al", "N", "Al", "N", "Al", "N", "Al", "N", "Al", "N", "Al", "N", "Al", "N", "Al", "N", "Al", "N", "Al", "N", "Al", "N", "Al", "N", "Al", "N", "Al", "N", "Al", "N", "Al", "N", "Al", "N", "Al", "N", "Al", "N", "Al", "N", "Al", "N", "Al", "N", "Al", "N", "Al", "N", "Al", "N", "Al", "N", "Al", "N", "Al", "N", "Al", "N", "Al", "N", "Al", "N", "Al", "N", "Al", "N", "Al", "N", "Al", "Al", "Al", "Al", "N", "N", "N", "N", "N", "N", "N", "N", "Al", "Al", "Al", "Al", "Al", "Al", "Al", "Al", "N", "N", "N", "N", "N", "N", "N", "N", "Al", "Al", "Al", "Al", "Ti", "Ti", "Ti", "Ti", "C", "C", "C", "C", "Ti", "Ti", "Ti", "Ti", "C", "C", "C", "C", "Ti", "Ti", "Ti", "Ti", "C", "C", "C", "C", "Ti", "Ti", "Ti", "Ti", "C", "C", "C", "C", "Ti", "Ti", "Ti", "Ti", "C", "C", "C", "C", "Ti", "Ti", "Ti", "Ti", "C", "C", "C", "C", "Ti", "Ti", "Ti", "Ti"], "cartesian_positions_angstrom": [[0.788, 5.317, -16.031], [3.894, 5.317, -16.031], [5.427, 0.344, -16.031], [2.321, 0.344, -16.031], [0.768, 1.737, -15.465], [3.874, 1.737, -15.465], [2.341, 6.71, -15.465], [5.447, 6.71, -15.465], [2.343, 3.073, -14.702], [5.449, 3.073, -14.702], [3.871, 8.047, -14.702], [0.766, 8.047, -14.702], [0.796, 4.456, -14.243], [3.902, 4.456, -14.243], [2.312, 9.429, -14.243], [5.418, 9.429, -14.243], [2.396, 5.727, -13.249], [5.502, 5.727, -13.249], [3.818, 0.754, -13.249], [0.712, 0.754, -13.249], [2.341, 2.094, -12.939], [5.447, 2.094, -12.939], [0.768, 7.067, -12.939], [3.874, 7.067, -12.939], [2.927, 4.95, -11.314], [6.032, 4.95, -11.314], [3.285, 9.924, -11.313], [0.179, 9.924, -11.313], [0.077, 8.041, -11.213], [3.183, 8.041, -11.213], [3.029, 3.068, -11.212], [6.135, 3.068, -11.212], [4.526, 5.566, -10.345], [1.42, 5.566, -10.345], [1.686, 0.592, -10.345], [4.792, 0.592, -10.345], [4.727, 7.466, -10.28], [1.484, 2.493, -10.28], [1.621, 7.466, -10.28], [4.59, 2.493, -10.28], [4.612, 4.986, -8.545], [1.506, 4.986, -8.545], [1.6, 9.959, -8.545], [4.705, 9.959, -8.545], [4.681, 8.06, -8.504], [1.53, 3.087, -8.504], [1.576, 8.06, -8.504], [4.636, 3.087, -8.504], [3.07, 5.573, -7.632], [6.176, 5.573, -7.632], [3.142, 0.599, -7.631], [0.036, 0.599, -7.632], [3.091, 2.496, -7.615], [3.121, 7.47, -7.615], [6.197, 2.496, -7.615], [0.015, 7.47, -7.615], [3.111, 0.014, -5.836], [3.109, 8.062, -5.825], [3.1, 4.988, -5.836], [3.103, 3.089, -5.825], [6.217, 0.014, -5.836], [6.215, 8.062, -5.825], [6.206, 4.988, -5.836], [6.209, 3.089, -5.825], [1.553, 7.475, -4.931], [1.553, 5.576, -4.931], [1.553, 2.501, -4.931], [1.553, 0.602, -4.931], [4.659, 7.475, -4.931], [4.659, 5.576, -4.931], [4.659, 2.501, -4.931], [4.659, 0.602, -4.931], [4.659, 0.014, -3.138], [4.659, 8.062, -3.138], [4.659, 4.988, -3.138], [4.659, 3.089, -3.138], [1.553, 0.014, -3.138], [1.553, 8.062, -3.138], [1.553, 4.988, -3.138], [1.553, 3.089, -3.138], [3.106, 7.475, -2.242], [3.106, 5.576, -2.242], [3.106, 2.501, -2.242], [3.106, 0.602, -2.242], [6.212, 7.475, -2.242], [6.212, 5.576, -2.242], [6.212, 2.501, -2.242], [6.212, 0.602, -2.242], [6.212, 0.014, -0.448], [6.212, 8.062, -0.448], [6.212, 4.988, -0.448], [6.212, 3.089, -0.448], [3.106, 0.014, -0.448], [3.106, 8.062, -0.448], [3.106, 4.988, -0.448], [3.106, 3.089, -0.448], [4.659, 7.475, 0.448], [4.659, 5.576, 0.448], [4.659, 2.501, 0.448], [4.659, 0.602, 0.448], [1.553, 7.475, 0.448], [1.553, 5.576, 0.448], [1.553, 2.501, 0.448], [1.553, 0.602, 0.448], [1.553, 0.014, 2.242], [1.553, 8.062, 2.242], [1.553, 4.988, 2.242], [1.553, 3.089, 2.242], [4.659, 0.014, 2.242], [4.659, 8.062, 2.242], [4.659, 4.988, 2.242], [4.659, 3.089, 2.242], [6.212, 7.475, 3.138], [6.212, 5.576, 3.138], [6.212, 2.501, 3.138], [6.212, 0.602, 3.138], [3.106, 7.475, 3.138], [3.106, 5.576, 3.138], [3.106, 2.501, 3.138], [3.106, 0.602, 3.138], [3.106, 0.014, 4.931], [3.106, 8.062, 4.931], [3.106, 4.988, 4.931], [3.106, 3.089, 4.931], [6.212, 0.014, 4.931], [6.212, 8.062, 4.931], [6.212, 4.988, 4.931], [6.212, 3.089, 4.931], [1.558, 7.476, 5.837], [1.55, 5.577, 5.823], [1.548, 2.502, 5.837], [1.556, 0.604, 5.823], [4.664, 7.476, 5.837], [4.656, 5.577, 5.823], [4.654, 2.502, 5.837], [4.662, 0.604, 5.823], [1.53, 4.992, 7.619], [4.682, 9.965, 7.619], [1.576, 9.965, 7.619], [4.636, 4.992, 7.619], [1.518, 3.092, 7.631], [4.694, 8.066, 7.631], [4.624, 3.092, 7.631], [1.588, 8.066, 7.631], [6.187, 5.582, 8.504], [3.13, 0.608, 8.504], [3.082, 5.582, 8.504], [0.025, 0.608, 8.504], [3.066, 2.503, 8.539], [6.171, 2.503, 8.539], [0.041, 7.476, 8.539], [3.147, 7.476, 8.539], [6.116, 4.988, 10.294], [3.01, 4.988, 10.294], [3.202, 9.962, 10.294], [0.096, 9.962, 10.294], [2.967, 3.109, 10.338], [6.073, 3.109, 10.338], [0.14, 8.082, 10.337], [3.245, 8.082, 10.337], [4.754, 0.615, 11.16], [1.648, 0.615, 11.16], [4.564, 5.589, 11.16], [1.458, 5.589, 11.16], [4.486, 2.539, 11.276], [1.38, 2.539, 11.276], [4.832, 7.513, 11.276], [1.726, 7.513, 11.276], [3.884, 5.847, 13.065], [0.778, 5.847, 13.065], [5.436, 0.874, 13.065], [2.33, 0.874, 13.065], [0.825, 2.231, 13.372], [3.931, 2.231, 13.372], [2.283, 7.204, 13.372], [5.389, 7.204, 13.372], [2.341, 3.496, 14.345], [5.447, 3.496, 14.345], [3.873, 8.47, 14.345], [0.767, 8.47, 14.345], [3.888, 4.858, 14.853], [0.782, 4.858, 14.853], [5.432, 9.832, 14.852], [2.326, 9.832, 14.852], [2.32, 6.199, 15.589], [5.426, 6.199, 15.589], [0.788, 1.226, 15.589], [3.893, 1.226, 15.589], [5.444, 2.621, 16.148], [2.338, 2.621, 16.148], [3.876, 7.594, 16.148], [0.77, 7.594, 16.148], [3.888, 3.966, 16.873], [0.782, 3.966, 16.873], [5.432, 8.939, 16.873], [2.326, 8.939, 16.873], [0.779, 0.365, 17.477], [3.885, 0.365, 17.477], [2.329, 5.339, 17.477], [5.435, 5.339, 17.477], [5.439, 1.71, 18.152], [2.333, 1.71, 18.152], [0.775, 6.683, 18.152], [3.881, 6.683, 18.152], [2.327, 8.046, 18.792], [5.433, 8.046, 18.792], [3.887, 3.072, 18.792], [0.781, 3.072, 18.792], [0.775, 9.411, 19.43], [3.881, 9.411, 19.43], [2.333, 4.438, 19.43], [5.438, 4.438, 19.43], [3.883, 5.783, 20.107], [0.778, 5.783, 20.107], [5.436, 0.81, 20.107], [2.331, 0.81, 20.107], [2.325, 7.152, 20.703], [5.431, 7.152, 20.703], [3.889, 2.179, 20.703], [0.783, 2.179, 20.703]]}}], "notes_on_the_results": {"notes": ["the search could add or remove atoms at the chemical potentials given, as if from a reservoir, and the interface energy includes what that gained; had the two crystals been their only source, with pure elements left over, the same cells would give 2.36 J/m², or less if those elements reacted in turn"]}, "run_times": ["structure search with the learned potential PET-MAD, 2 runs (116 to 220 atoms): 410 to 691 s each on 16 vCPUs (AMD EPYC).", "r²SCAN relaxation in our DFT code (220 atoms): 275 s on 16 vCPUs (Intel Xeon).", "r²SCAN single point in our DFT code (220 atoms): 905 s on 16 vCPUs (Intel Xeon)."]}